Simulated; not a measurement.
{"series": "Hf0.5Zr0.5O2 with 2 Si on cation sites, in a cell of 32 formula units, as a (111) film", "what_changes": "the strain", "about": "These values are gathered from the members' own records, and the series may have further members that aren't given here. A pair of members is compared in the methods that have both. The methods disagree on it if two put it in opposite orders, each by more than any stated margin, and it's otherwise too close to tell if one is within that margin. Signs are counted likewise. A percentage is null where the mean size is within the margin. Agreement between methods doesn't show that they're right.", "quantities": [{"quantity": "the monoclinic (P2₁/c) phase's energy over that of the polar phase in the film's named orientation, in meV per formula unit"}, {"quantity": "the tetragonal (P4₂/nmc) phase's energy over that of the polar phase in the film's named orientation, in meV per formula unit"}, {"quantity": "the best-oriented polar phase's energy over that of the polar phase in the film's named orientation, in meV per formula unit"}, {"quantity": "the polar phase's gap, in eV", "methods_and_checks": ["DFT, from structures that the learned potential PET-MAD proposed. Each semilocal functional has its own relaxations, and any other method is a single point on those of r²SCAN+rVV10. A film is a bulk cell, strained from its own composition's stress-free polar phase. The gap counts a defect's level. The nearest checks against measurements follow. The HSE06 gap, against a film of Hf0.5Zr0.5O2: 6% too high on 1 value (mark 10%). This met our marks."], "agreement": {"margin": 0.03, "all methods": {"on_each_pair's_order": {"agree": 2, "disagree": 0, "too_close_to_tell": 1}}}}, {"quantity": "the barrier to uniform reversal by the tetragonal structure, in meV per formula unit"}, {"quantity": "the barrier to uniform reversal across the cation planes, in meV per formula unit"}, {"quantity": "the barrier on the lowest free path found, in meV per formula unit"}, {"quantity": "the polarisation that reverses by the tetragonal structure, in μC/cm²", "methods_and_checks": ["DFT, from structures that the learned potential PET-MAD proposed. Each semilocal functional has its own relaxations, and any other method is a single point on those of r²SCAN+rVV10. A film is a bulk cell, strained from its own composition's stress-free polar phase. The nearest checks against measurements follow, for r²SCAN+rVV10. The polarisation by the tetragonal route, against spontaneous ones inferred from Y-doped HfO2 films: 12% off on 3 values (mark 20%). This met our marks. That polarisation, against √3 times the remanent one of (111) HfO2 films with Ce, Y or Zr: 2.1 times as large on 5 values (mark 20%); the changes are 46% off; 2 of 2 go the right way. This missed our marks. A remanent value counts only the part of a film that is polar and switches."], "agreement": {"margin": 0.3, "all methods": {"on_each_pair's_order": {"agree": 3, "disagree": 0}}}}, {"quantity": "the polarisation that reverses across the cation planes, in μC/cm²", "methods_and_checks": ["DFT, from structures that the learned potential PET-MAD proposed. Each semilocal functional has its own relaxations, and any other method is a single point on those of r²SCAN+rVV10. A film is a bulk cell, strained from its own composition's stress-free polar phase. The nearest checks against measurements follow, for r²SCAN+rVV10. The polarisation by the tetragonal route, against spontaneous ones inferred from Y-doped HfO2 films: 12% off on 3 values (mark 20%). This met our marks. That polarisation, against √3 times the remanent one of (111) HfO2 films with Ce, Y or Zr: 2.1 times as large on 5 values (mark 20%); the changes are 46% off; 2 of 2 go the right way. This missed our marks. A remanent value counts only the part of a film that is polar and switches."], "agreement": {"margin": 0.3, "all methods": {"on_each_pair's_order": {"agree": 0, "disagree": 0, "too_close_to_tell": 1}}}}]}